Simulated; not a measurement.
{"formula": "Cu2NiSi", "space_group": "P4/mmm", "property": "electric field gradients and quadrupole couplings", "method": {"name": "r²SCAN", "program": "our DFT code", "known_error": "In our tests on 74 crystals, 83 quadrupole couplings of various elements lay typically 10% from the measured ones, and within 25% four times in five, though small ones can be far off."}, "notes": ["The gradients are for atoms at rest. Vzz is the tensor's principal value of largest size. A coupling is the size of eQVzz/h, for the isotope's tabulated quadrupole moment Q (Stone, IAEA, INDC(NDS)-0833, 2021).", "The gradient at Ni is less sure than the known error says. In our repeats of gradients over 0.3 × 10²¹ V/m² that passed our other checks, our DFT code's and VASP's sizes differed by over a quarter at 17 of 48 sites of Ni and 12 of 44 of Ir, against 4% of all others."], "caution": "Some of these results are doubtful; see the notes after them.", "values": {"sites": {"Cu": {"Vzz_1e21_V_per_m2": -4.41, "asymmetry": 0.32, "Vzz_axis": "at right angles to c", "isotope": "63Cu", "quadrupole_coupling_size_MHz": 23.4, "highest_NQR_line_MHz": 11.9}, "Ni": {"Vzz_1e21_V_per_m2": -5.54, "asymmetry": 0.0, "isotope": "61Ni", "quadrupole_coupling_size_MHz": 21.7, "highest_NQR_line_MHz": 10.9}, "Si": {"Vzz_1e21_V_per_m2": 1.2, "asymmetry": 0.0}}}, "structure": {"cell": {"a": 3.478, "c": 3.689}, "sites": [["Cu", "2e", 0, 0.5, 0.5], ["Ni", "1a", 0, 0, 0], ["Si", "1c", 0.5, 0.5, 0]], "relaxed_in": "r²SCAN", "starting_structure": "a calculated one from the Alexandria database"}, "ground_state": {"method": "r²SCAN", "program": "our DFT code", "energy_above_hull_meV_per_atom": 78, "magnetic_order": "none"}, "notes_on_the_results": {"notes": ["By Löwdin's projections, Cu's d orbitals hold 9.72 electrons, and dxy + dx²−y² − (dxz + dyz)/2 − dz² is −0.05, with z along the axis of Vzz. These counts move charge from anions to cations, so they compare only between sites with like neighbours, and to about 0.03 electron. A positive imbalance makes Vzz more positive, but uneven p orbitals, which aren't counted, often outweigh it.", "At Ni and Si, a coarser mesh of k-points may change the gradient by up to a quarter, or by 0.04 × 10²¹ V/m² where it is small."]}, "run_times": {"this_property": ["Our DFT code, r²SCAN single point with electric field gradients (4 atoms, 21,504 k-points): 14 s on 16 vCPUs (AMD EPYC).", "Our DFT code, r²SCAN single point with electric field gradients (4 atoms, 8,670 k-points): 19 s on 4 vCPUs (AMD EPYC).", "Our DFT code, r²SCAN single point (4 atoms, 4,608 k-points): 13 s on 4 vCPUs (AMD EPYC).", "Together these used 5.9 vCPU-minutes."]}}